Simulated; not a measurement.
{"formula": "MoCr4Pt", "space_group": "F-43m", "property": "relaxed structure and formation energy", "method": {"name": "r²SCAN", "program": "dft", "known_error": "On magnetic metals in our tests, it missed measured formation enthalpies by 0.08 eV per atom and volumes by 2% on average. Its competing phases and elements may have used any of our builds. Put on one zero, their energies agreed within 0.13 meV per atom in nine of ten, but about one magnetic run in fifty ended in another state."}, "notes": ["A learned potential took the relaxation's first steps, and DFT finished it. No distortion of lower symmetry was looked for, except any that an order of spins or orbitals brings, so the crystal may be unstable against one.", "The values with spin–orbit coupling rest on a further run, with no atom moved and the spins started along c. All the others leave it out.", "The hull is built from a list of measured and predicted phases of these elements, in the same method. Most of those were relaxed by a learned potential and then loosely by DFT, which in a few left the potential's cell as it was.", "In our tests the cohesive energies of 22 transition metals missed by 0.4 eV per atom on average, and a compound carries its elements' errors in proportion.", "The states at the Fermi level are averaged over about 0.1 eV.", "The formation energy is relative to bcc Mo, antiferromagnetic bcc Cr and fcc Pt.", "Our list of phases has no other structure of this formula, so none was compared.", "r²SCAN puts the magnetic metals Cr, Fe and Co too low in energy beside many of their compounds, so one that has been made can seem unstable, most of all where that element is among its competing phases. In our tests, the formation energies of CoSb, Co₂P, Zr₂Co, HfCo₂, FeGe, FeSi and Cr₃Si lay about 0.1 to 0.2 eV per atom above measured ones, but those of Pt's alloys with Cr or Fe (CrPt₃, FePt, FePt₃ and Fe₃Pt) lay about as far below."], "caution": "Some of these results are doubtful; see the notes after them.", "values": {"formation_energy_eV_per_atom": 0.154, "energy_above_hull_meV_per_atom": 313, "cohesive_energy_eV_per_atom": 4.06, "band_gap_eV": 0.0, "states_at_fermi_level_per_eV_per_atom": 1.0, "unenhanced_sommerfeld_coefficient_mJ_per_K2_per_mol_of_atoms": 2.37, "density_g_per_cm3": 10.84, "volume_Å3_per_atom": 12.74, "magnetic_order": "antiferromagnetic", "kind_of_order_is_decided_in_this_method": true, "net_moment_μB_per_formula_unit": 0.0, "formation_energy_with_spin_orbit_eV_per_atom": 0.151, "band_gap_with_spin_orbit_eV": 0.0, "states_at_fermi_level_with_spin_orbit_per_eV_per_atom": 0.93, "dimensions_of_bonding": 3, "is_polar": false, "nearest_neighbours_Å": {"Cr–Cr": 2.35, "Mo–Cr": 2.79, "Cr–Pt": 2.8}, "neighbours": {"Mo": "12 Cr at 2.79 Å and 4 Pt at 2.92 Å", "Cr": "6 Cr (3 at 2.35 and 3 at 2.41 Å), 3 Mo at 2.79 Å and 3 Pt at 2.80 Å [icosahedron]", "Pt": "12 Cr at 2.80 Å and 4 Mo at 2.92 Å"}, "lowest_mixture_of_other_formulas": [{"formula": "Cr", "share_of_atoms": 0.5}, {"formula": "CrPt", "space_group": "P4/mmm", "share_of_atoms": 0.333, "formation_energy_eV_per_atom": -0.477, "structure_is_from": "the Materials Project"}, {"formula": "Mo", "share_of_atoms": 0.167}], "energy_above_that_mixture_meV_per_atom": 313}, "structure": {"cell": {"a": 6.737}, "sites": [["Mo", "4a", 0, 0, 0], ["Cr", "16e", 0.6265, 0.6265, 0.6265], ["Pt", "4c", 0.25, 0.25, 0.25]], "relaxed_in": "r²SCAN", "before_relaxation": {"source": "a calculated one from the Alexandria database", "space_group": "F-43m", "cell": {"a": 6.765}, "sites": [["Mo", "4a", 0, 0, 0], ["Cr", "16e", 0.6261, 0.6261, 0.6261], ["Pt", "4c", 0.25, 0.25, 0.25]]}}, "notes_on_the_results": {"notes": ["DFT often gives a metal weak moments that the real one lacks, so this one's may not be real.", "In its magnetic order, a distortion strains the crystal by up to 0.8%, which is averaged out in the structure that is given."]}, "run_times": {"relaxation_and_ground_state": ["The learned potential PET-OMat, first guess at the structure, which DFT may not use (6 atoms): 13 s on 4 vCPUs (AMD EPYC).", "r²SCAN single point, 22 runs: from 5 s (6 atoms, 432 k-points, light settings) to 58 s (6 atoms, 1,152 k-points, spin-polarised) on 4 vCPUs (AMD EPYC), summing to 9.4 min.", "r²SCAN relaxation, 2 runs (6 atoms, 8×8×8 k-mesh): 9 s (5 steps) and 10 s (4 steps) on 4 vCPUs (AMD EPYC).", "r²SCAN relaxation, 4 runs (6 atoms, spin-polarised): from 20 s (8×8×8 k-mesh, 7 steps) to 29 s (1,152 k-points, 6 steps) on 16 vCPUs (AMD EPYC), summing to 97 s.", "r²SCAN single point with band energies (6 atoms, 1,152 k-points, bands at 433 k-points, spin-polarised): 34 s on 16 vCPUs (AMD EPYC).", "r²SCAN single point with density of states (6 atoms, 6×6×6 k-mesh, 12×12×12 k-mesh for the density of states, spin-polarised): 13 s on 16 vCPUs (AMD EPYC).", "r²SCAN+SOC single point with density of states (6 atoms, 6×6×6 k-mesh, 12×12×12 k-mesh for the density of states): 41 s on 16 vCPUs (AMD EPYC).", "Together these used 89 vCPU-minutes."]}}